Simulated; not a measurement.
{"formula": "Ba2Bi2S5", "space_group": "C2/m", "property": "Seebeck coefficient against doping and temperature", "of": {"carriers": "holes"}, "method": {"name": "Boltzmann equation at a constant relaxation time, on r²SCAN's bands with spin–orbit coupling and without rVV10", "program": "The DFT code and BoltzTraP2 26.3.1", "known_error": "In our only tests with gaps over 1 eV in r²SCAN, on three oxides and TiCoSb, whose gaps reach 2.2 eV, it fell short of all 14 measured coefficients, typically by a third."}, "notes": ["BoltzTraP2 interpolated the bands from 547 k-points that symmetry leaves distinct, and misses further points near the edges by about 1 meV.", "Each mass is that of one parabolic band with as many holes and the same conductivity or Seebeck coefficient. Those are of the holes alone, and count the undoped crystal's own among them.", "While one sign of carrier conducts, the coefficient depends on how the relaxation time changes with energy, and not on its length. The second set of values has scattering in proportion to the density of states, which in doped crystals missed measurements by more, nearly always falling short, and sometimes had the wrong sign.", "Doping only moves the Fermi level in the static crystal's bands, which is crude at 10²¹ per cm³. Phonon drag and polarons are left out, and whether the crystal can be so doped or so heated isn't calculated.", "The remaining notes are on the crystal's structure and ground state.", "Without spin–orbit coupling, the gap in r²SCAN+rVV10 of a compound of Pb, Bi or Po can be far wider than the real one, as it is in PbTe and Bi₂Te₃.", "With spin–orbit coupling a gap in r²SCAN+rVV10 is usually too narrow, so it needn't be nearer the real one than the gap without."], "caution": "Some of these results are doubtful; see the notes after them.", "values": {"net_doping_per_cm3": [1e+18, 1e+19, 1e+20, 1e+21], "seebeck_coefficient_microvolt_per_K": {"300 K": [522, 324, 140, 81], "600 K": [644, 447, 261, 127], "900 K": [640, 519, 327, 154]}, "seebeck_coefficient_with_scattering_by_density_of_states_microvolt_per_K": {"300 K": [492, 294, 98, 23], "600 K": [562, 364, 170, 48], "900 K": [520, 426, 233, 82]}, "seebeck_coefficient_by_axis_microvolt_per_K": {"best conducting": {"300 K": [519, 321, 134, 80], "600 K": [636, 438, 253, 129], "900 K": [668, 516, 324, 157]}, "second": {"300 K": [525, 328, 147, 82], "600 K": [654, 457, 270, 122], "900 K": [627, 521, 328, 148]}, "third": {"300 K": [590, 393, 207, 91], "600 K": [714, 516, 321, 142], "900 K": [329, 556, 364, 170]}}, "conductivity_over_relaxation_time_1e18_per_ohm_m_s": {"300 K": [0.064, 0.63, 5.8, 41], "600 K": [0.051, 0.51, 4.9, 40], "900 K": [0.048, 0.43, 4.2, 36]}, "conductivity_over_relaxation_time_by_axis_1e18_per_ohm_m_s": {"best conducting": {"300 K": [0.12, 1.2, 11, 64], "600 K": [0.09, 0.9, 8.5, 64], "900 K": [0.08, 0.73, 7.1, 61]}, "second": {"300 K": [0.07, 0.7, 6.5, 56], "600 K": [0.06, 0.6, 5.8, 51], "900 K": [0.058, 0.52, 5.1, 45]}, "third": {"300 K": [0.0021, 0.021, 0.26, 4.0], "600 K": [0.0031, 0.031, 0.33, 3.8], "900 K": [0.0048, 0.034, 0.34, 3.5]}}, "undoped_seebeck_coefficient_microvolt_per_K": {"600 K": 133, "900 K": 124}, "undoped_seebeck_coefficient_with_scattering_by_density_of_states_microvolt_per_K": {"600 K": -131, "900 K": -52}, "undoped_seebeck_coefficient_by_axis_microvolt_per_K": {"best conducting": {"600 K": 383, "900 K": 345}, "second": {"600 K": 32, "900 K": 43}, "third": {"600 K": -806, "900 K": -563}}, "undoped_conductivity_over_relaxation_time_1e18_per_ohm_m_s": {"600 K": 0.00033, "900 K": 0.02}, "undoped_conductivity_over_relaxation_time_by_axis_1e18_per_ohm_m_s": {"best conducting": {"600 K": 0.00049, "900 K": 0.028}, "second": {"600 K": 0.00043, "900 K": 0.026}, "third": {"600 K": 8.4e-05, "900 K": 0.0058}}, "undoped_carriers_of_each_sign_per_cm3": {"600 K": 3600000000000000.0, "900 K": 2.6e+17}, "fermi_level_below_the_valence_band_top_eV": {"300 K": [-0.1, -0.04, 0.04, 0.18], "600 K": [-0.26, -0.14, -0.01, 0.16], "900 K": [-0.45, -0.27, -0.09, 0.13]}, "conductivity_mass_in_electron_masses": {"300 K": [0.44, 0.44, 0.48, 0.68], "600 K": [0.55, 0.55, 0.58, 0.71], "900 K": [0.66, 0.66, 0.67, 0.77]}, "seebeck_mass_in_electron_masses": {"300 K": [1.2, 1.2, 1.2, 2.8], "600 K": [1.6, 1.6, 1.7, 2.4], "900 K": [1.9, 1.9, 1.9, 2.1]}, "highest_power_factor_over_relaxation_time_1e10_W_per_m_K2_s": {"300 K": 27, "600 K": 63, "900 K": 86}, "doping_at_that_power_factor_per_cm3": {"300 K": 1e+21, "600 K": 1e+21, "900 K": 9e+20}, "seebeck_coefficient_at_that_power_factor_microvolt_per_K": {"300 K": 81, "600 K": 129, "900 K": 162}, "with_a_coefficient_of_at_least_100_microvolt_per_K": {"highest_power_factor_over_relaxation_time_1e10_W_per_m_K2_s": {"300 K": 14}, "doping_at_that_power_factor_per_cm3": {"300 K": 3e+20}, "seebeck_coefficient_at_that_power_factor_microvolt_per_K": {"300 K": 100}}, "gap_of_these_bands_eV": 1.06}, "structure": {"cell": {"a": 14.515, "b": 5.364, "c": 8.436, "beta": 125.01}, "sites": [["Ba", "4i", 0.3808, 0, 0.7336], ["Bi", "4i", 0.1113, 0, 0.8082], ["S", "2a", 0, 0, 0], ["S", "4i", 0.122, 0, 0.492], ["S", "4i", 0.3553, 0, 0.0918]], "relaxed_in": "r²SCAN+rVV10", "starting_structure": "a calculated one from the Alexandria database"}, "ground_state": {"method": "r²SCAN+rVV10", "program": "dft", "energy_above_hull_meV_per_atom": 90, "magnetic_order": "none"}, "notes_on_the_results": {"notes": ["The undoped crystal's own electrons and holes change the coefficient by 10 μV/K or more up to 10¹⁸ per cm³ at 900 K, and the second set's often at heavier doping and lower temperature too. Those values hang on the gap, and on giving electrons and holes the same relaxation time. r²SCAN usually makes a gap too narrow. HSE06 gives these bands a gap of 1.28 eV.", "The bands have a gap of 1.06 eV, against a gap of 1.66 eV without spin–orbit coupling.", "Within 0.3 eV of their top, the valence bands have maxima at the zone-boundary point k = (0.5, 0.5, −0.5) (one valley), at the zone-boundary point k = (1, 0, −0.5) (one valley, 0.11 eV lower), at a point near k = (0.55, 0.45, 0.12) (2 valleys, 0.14 eV lower), at a point near k = (0, 0.45, 0.5) (2 valleys, 0.17 eV lower) and further off at other points. Here k is in the reciprocal axes of the conventional cell. Valleys with a barrier of under 15 meV between them count as one.", "The undoped values hang on the gap, and the coefficient above all on the assumption that electrons and holes have the same relaxation time. At 600 and 900 K the two sets disagree even in its sign, so the bands alone don't settle it. At 600 K they hold only for a perfect crystal, since a real one's defects can outnumber so few carriers. At 600 K the coefficient can be tens of μV/K off, since the sums count no state over 18 kT from the Fermi level. At 300 K the gap is too wide for the sums to give them.", "The values without an axis are for grains of all orientations side by side. In so low a symmetry the axes are the conductivity's principal ones, which are found anew at each doping and temperature. It can conduct under 5% as well along the third as it does at best, so the coefficient there is of little use, and a few carriers of the other sign can set it.", "The highest power factor is sought among the dopings of 10¹⁷ to 10²¹ per cm³ that give the coefficient the carriers' own sign, and leave the Fermi level within 0.5 eV of the gap. At 300 K it is still rising at one of those limits. At 300 K its coefficient is under 100 μV/K in size, so the carriers' own conduction of heat would leave a poor thermoelectric."]}, "run_times": {"this_property": ["r²SCAN single point, 2 runs (9 atoms): 9 s (45 k-points) and 16 s (180 k-points) on 4 vCPUs (AMD EPYC).", "r²SCAN single point with band energies, 3 runs (9 atoms, 45 k-points): from 9 s (bands at 15 k-points) to 13 s (bands at 81 k-points) on 4 vCPUs (AMD EPYC), summing to 33 s.", "r²SCAN+SOC single point with band energies, 3 runs (9 atoms, 45 k-points): from 26 s (bands at 55 k-points) to 72 s (bands at 266 k-points) on 16 vCPUs, summing to 2.5 min.", "BoltzTraP2, band interpolation and Boltzmann transport (9 atoms, 7 bands, 547 irreducible k-points): 5 s on 4 vCPUs (AMD EPYC).", "BoltzTraP2, band interpolation and search for valleys (9 atoms, 7 bands, 547 irreducible k-points): 3 s on 4 vCPUs (AMD EPYC).", "Together these used 45 vCPU-minutes."]}}